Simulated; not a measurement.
{"formula": "TaRuTe4", "space_group": "Pmn2_1", "property": "Bader charges", "method": {"name": "r²SCAN+rVV10, with Bader's analysis of the density", "program": "our DFT code", "known_error": "In our tests on over 100 crystals, our DFT code's and VASP's mean charges of an element differed by 0.01 e in the median, and by about 0.3 e at most, in perchlorates, where our DFT code's match a calculation with all the electrons."}, "notes": ["Sites are numbered by element in the order of the structure's list, and are given only where an element's atoms differ by 0.05 e or more.", "A Bader charge is not an oxidation state: in a salt it's usually smaller, and in an alloy it also counts how the atoms share the space.", "Our own script averages the atoms' charges, and gives any maximum of the density on a bond between two like atoms of a non-metal or metalloid to those atoms.", "Electrons between the atoms, as in an electride, count as an atom's unless the density has a maximum there.", "The values leave out spin–orbit coupling."], "structure": {"cell": {"a": 3.733, "b": 12.491, "c": 13.365}, "sites": [["Ru", "2a", 0, 0.0362, 0], ["Ru", "2a", 0, 0.2681, 0.4858], ["Ta", "2a", 0, 0.5511, 0.0022], ["Ta", "2a", 0, 0.7809, 0.4871], ["Te", "2a", 0, 0.0739, 0.3946], ["Te", "2a", 0, 0.1692, 0.8436], ["Te", "2a", 0, 0.3418, 0.1025], ["Te", "2a", 0, 0.3987, 0.6456], ["Te", "2a", 0, 0.5718, 0.3901], ["Te", "2a", 0, 0.6892, 0.8487], ["Te", "2a", 0, 0.8419, 0.0897], ["Te", "2a", 0, 0.9224, 0.6369]], "relaxed_in": "r²SCAN+rVV10", "starting_structure": "a calculated one from the Materials Project"}, "values": {"mean_charges_e": {"Ru": -0.21, "Ta": 1.38, "Te": -0.29}, "charges_of_unlike_sites_e": {"Te1": 0.01, "Te2": -0.43, "Te3": -0.57, "Te4": -0.43, "Te5": -0.58, "Te6": -0.18, "Te7": 0.03, "Te8": -0.19}, "mean_basin_volumes_Å3": {"Ru": 16.8, "Ta": 14.8, "Te": 31.0}}, "ground_state": {"method": "r²SCAN+rVV10", "program": "our DFT code", "energy_above_hull_meV_per_atom": 26, "magnetic_order": "none"}, "run_times": {"this_property": ["Our DFT code, r²SCAN+rVV10 single point with Bader charges (24 atoms, 162 k-points): 86 s on 16 vCPUs (AMD EPYC)."]}}